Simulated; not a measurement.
{"material": "SnS on WSTe", "family": "stacked monolayers of unlike semiconductors", "design": {"first": "WSTe", "second": "SnS"}, "what": "The band offsets of one monolayer on another. The barrier for an electron is the second sheet's conduction edge less the first's, and for a hole the first's valence edge less the second's. Where a sheet's two faces are of different elements, the one named last faces the other sheet. A polar sheet's free structure may be given either way up. No sheet's stability was tested. Structures are Cartesian, in Å.", "method": "Each free sheet is relaxed in r²SCAN+rVV10 within its structure type, after a rough relaxation in PBEsol. Its band edges against the vacuum are HSE06's, with r²SCAN's shift by spin–orbit coupling. A slightly strained common cell, relaxed in r²SCAN+rVV10, adds the dipole that joining makes. It stands for a twisted or incommensurate stack, on which the spacing and binding depend. The sheets' mixing of states and screening of each other are left out, as are excitons, and an alloy is one ordered cell. All is in VASP, without spin polarisation.", "check_against_measurements": {"summary": "No barrier for electrons was scored against a measurement in this family. Five between dichalcogenides of Mo, W or Pt were missed by 0.07 eV on average (Baranowski 2017, Li 2021, Catanzaro 2023, Zhao 2024, Zhang 2025). The one that was found for another sheet, from MoS₂ into BN, is converted from two measurements for holes that disagree (Xing 2020, Huberich 2026), and the calculation is 1.3 eV under their mean. The barrier for holes failed its check, mostly through doubtful measurements that it missed by up to 2.8 eV, as from WSe₂ into SnS₂ (Zribi 2019). It was 0.4 to 0.5 eV too small into BN from three dichalcogenides (Ulstrup 2019, Sushko 2020, Magorrian 2022), and 0.4 too large from MoSe₂ into PbI₂ (Xiao 2020). From WS₂ into GaS it is 0.97 eV, against 0.58 for stoichiometric GaS and 0.92 for a sulphur-poor film (Lu 2021). The least change below is a guess from those misses. No binding energy was checked.", "properties": {"barrier for electrons": {"bar": "unchecked", "least_change_taken_as_resolved": "0.6 eV"}}, "failed": {"barrier for holes": "an error in a change of 1.12 eV, against a bar of 0.35 and 1.07 for predicting no change, mostly through three doubtful measurements among nine"}}, "caution": "Some of these results are doubtful; see the notes after them.", "first": {"name": "WSTe", "formula": "WTeS", "structure_type": "trigonal prisms, like MoS₂", "edges_against_the_facing_vacuum_eV": {"r2SCAN": {"valence": -4.419, "conduction": -3.064}, "HSE06": {"valence": -4.64, "conduction": -2.903}, "HSE06_with_spin_orbit_shift": {"valence": -4.597, "conduction": -2.948}}, "edges_in_this_cell's_zone": ["0.06 Å⁻¹ from Γ", "K"], "gap_eV": 1.649, "least_direct_gap_eV": 1.746, "vacuum_rise_from_far_to_facing_side_eV": -1.481, "before_relaxing": {"symbols": ["S", "W", "Te"], "cell": [[3.1702, 0.0, 0.0], [-1.5851, 2.745474, 0.0], [0.0, 0.0, 17.635568]], "positions": [[0.0, 1.830316, 7.0], [0.0, 0.0, 8.583144], [0.0, 1.830316, 10.635568]]}, "relaxed": {"symbols": ["S", "W", "Te"], "cell": [[3.349885, 0.0, 0.0], [-1.674943, 2.901086, 0.0], [0.0, 0.0, 17.371237]], "positions": [[-0.0, 1.934057, 7.0], [-0.0, 0.0, 8.476005], [-0.0, 1.934057, 10.371237]]}}, "second": {"name": "SnS", "formula": "SnS", "structure_type": "puckered, like black phosphorus", "edges_against_the_facing_vacuum_eV": {"r2SCAN": {"valence": -4.925, "conduction": -3.03}, "HSE06": {"valence": -5.128, "conduction": -2.912}, "HSE06_with_spin_orbit_shift": {"valence": -5.123, "conduction": -2.997}}, "edges_in_this_cell's_zone": ["0.56 Å⁻¹ from Γ", "0.66 Å⁻¹ from Γ"], "gap_eV": 2.126, "least_direct_gap_eV": 2.324, "vacuum_rise_from_far_to_facing_side_eV": -0.0, "before_relaxing": {"symbols": ["Sn", "S", "Sn", "S"], "cell": [[4.026, 0.0, 0.0], [0.0, 4.4408, 0.0], [0.0, 0.0, 16.5864]], "positions": [[0.0, 0.177632, 9.5864], [2.013, 2.042768, 9.5864], [2.013, 2.398032, 7.0], [0.0, -0.177632, 7.0]]}, "relaxed": {"symbols": ["Sn", "S", "Sn", "S"], "cell": [[3.966142, 0.0, 0.0], [0.0, 4.347258, 0.0], [0.0, 0.0, 16.953471]], "positions": [[0.0, 0.215361, 9.953471], [1.983071, 1.958268, 9.53263], [1.983071, 2.38899, 7.0], [0.0, 4.131897, 7.420841]]}}, "alignment": "type I, with both carriers lowest in WSTe", "barriers_from_first_into_second_eV": {"electron": 0.062, "hole": 0.415}, "stack": {"principal_strains": [[0.0128, -0.0133], [0.0138, -0.0123]], "spacing_A": 3.621, "rigid_binding_meV_per_A2": 19.15, "rise_of_second_sheet_by_the_dipole_eV": 0.111, "before_relaxing": {"symbols": ["S", "W", "Te", "S", "W", "Te", "S", "W", "Te", "S", "W", "Te", "S", "W", "Te", "S", "W", "Te", "S", "W", "Te", "S", "W", "Te", "S", "W", "Te", "S", "W", "Te", "S", "W", "Te", "S", "W", "Te", "S", "W", "Te", "S", "W", "Te", "S", "W", "Te", "S", "W", "Te", "Sn", "S", "Sn", "S", "Sn", "S", "Sn", "S", "Sn", "S", "Sn", "S", "Sn", "S", "Sn", "S", "Sn", "S", "Sn", "S", "Sn", "S", "Sn", "S", "Sn", "S", "Sn", "S", "Sn", "S", "Sn", "S", "Sn", "S", "Sn", "S"], "cell": [[11.752305, 0.0, 0.0], [-2e-06, 13.221867, 0.0], [0.0, 0.0, 24.293708]], "positions": [[9.793586, 9.916401, 7.0], [8.814227, 11.569134, 8.476005], [9.793586, 9.916401, 10.371237], [3.917433, 9.916401, 7.0], [2.938075, 11.569134, 8.476005], [3.917433, 9.916401, 10.371237], [6.85551, 8.263667, 7.0], [5.876151, 9.916401, 8.476005], [6.85551, 8.263667, 10.371237], [9.793586, 6.610934, 7.0], [8.814227, 8.263667, 8.476005], [9.793586, 6.610934, 10.371237], [0.979357, 8.263667, 7.0], [-1e-06, 9.916401, 8.476005], [0.979357, 8.263667, 10.371237], [3.917434, 6.610934, 7.0], [2.938075, 8.263667, 8.476005], [3.917434, 6.610934, 10.371237], [6.85551, 4.9582, 7.0], [5.876152, 6.610934, 8.476005], [6.85551, 4.9582, 10.371237], [9.793586, 3.305467, 7.0], [8.814228, 4.9582, 8.476005], [9.793586, 3.305467, 10.371237], [0.979358, 4.9582, 7.0], [-1e-06, 6.610934, 8.476005], [0.979358, 4.9582, 10.371237], [3.917434, 3.305467, 7.0], [2.938076, 4.9582, 8.476005], [3.917434, 3.305467, 10.371237], [6.85551, 1.652734, 7.0], [5.876152, 3.305467, 8.476005], [6.85551, 1.652734, 10.371237], [9.793587, 0.0, 7.0], [8.814228, 1.652733, 8.476005], [9.793587, 0.0, 10.371237], [0.979358, 1.652734, 7.0], [-0.0, 3.305467, 8.476005], [0.979358, 1.652734, 10.371237], [3.917434, 0.0, 7.0], [2.938076, 1.652733, 8.476005], [3.917434, 0.0, 10.371237], [6.855509, 11.569134, 7.0], [5.876152, -0.0, 8.476005], [6.855509, 11.569134, 10.371237], [0.979357, 11.569134, 7.0], [0.0, 0.0, 8.476005], [0.979357, 11.569134, 10.371237], [0.31, 0.388335, 14.340237], [2.268717, 2.15531, 14.761078], [2.268717, 2.591979, 17.293708], [0.31, 4.358954, 16.872867], [0.309999, 4.795624, 14.340237], [2.268717, 6.562599, 14.761078], [2.268717, 6.999269, 17.293708], [0.309999, 8.766243, 16.872867], [0.309999, 9.202913, 14.340237], [2.268716, 10.969888, 14.761078], [2.268716, 11.406558, 17.293708], [0.309998, 13.173533, 16.872867], [4.227435, 0.388335, 14.340237], [6.186152, 2.15531, 14.761078], [6.186152, 2.591979, 17.293708], [4.227434, 4.358954, 16.872867], [4.227434, 4.795624, 14.340237], [6.186152, 6.562599, 14.761078], [6.186152, 6.999269, 17.293708], [4.227434, 8.766243, 16.872867], [4.227434, 9.202913, 14.340237], [6.186151, 10.969888, 14.761078], [6.186151, 11.406558, 17.293708], [4.227433, 13.173533, 16.872867], [8.14487, 0.388335, 14.340237], [10.103587, 2.15531, 14.761078], [10.103587, 2.591979, 17.293708], [8.144869, 4.358954, 16.872867], [8.144869, 4.795624, 14.340237], [10.103586, 6.562599, 14.761078], [10.103586, 6.999269, 17.293708], [8.144869, 8.766243, 16.872867], [8.144869, 9.202913, 14.340237], [10.103586, 10.969888, 14.761078], [10.103586, 11.406558, 17.293708], [8.144868, 13.173533, 16.872867]]}, "relaxed": {"symbols": ["S", "W", "Te", "S", "W", "Te", "S", "W", "Te", "S", "W", "Te", "S", "W", "Te", "S", "W", "Te", "S", "W", "Te", "S", "W", "Te", "S", "W", "Te", "S", "W", "Te", "S", "W", "Te", "S", "W", "Te", "S", "W", "Te", "S", "W", "Te", "S", "W", "Te", "S", "W", "Te", "Sn", "S", "Sn", "S", "Sn", "S", "Sn", "S", "Sn", "S", "Sn", "S", "Sn", "S", "Sn", "S", "Sn", "S", "Sn", "S", "Sn", "S", "Sn", "S", "Sn", "S", "Sn", "S", "Sn", "S", "Sn", "S", "Sn", "S", "Sn", "S"], "cell": [[11.752305, 0.0, 0.0], [-2e-06, 13.221867, 0.0], [0.0, 0.0, 23.939861]], "positions": [[9.797549, 9.915078, 7.020804], [8.810624, 11.568403, 8.500311], [9.800938, 9.914894, 10.397925], [3.92653, 9.915831, 7.002406], [2.919976, 11.568819, 8.467262], [3.913888, 9.931414, 10.365562], [6.863234, 8.265741, 7.015078], [5.873945, 9.920805, 8.488413], [6.846702, 8.261974, 10.391248], [9.788741, 6.611312, 7.021522], [8.805103, 8.264698, 8.501747], [9.794722, 6.611111, 10.401644], [0.982403, 8.264548, 7.010423], [11.746364, 9.9155, 8.494252], [0.992785, 8.254634, 10.378151], [3.923954, 6.610845, 7.005354], [2.937024, 8.261638, 8.480766], [3.922677, 6.613812, 10.390771], [6.862409, 4.958005, 7.015737], [5.865816, 6.613418, 8.485593], [6.845148, 4.95947, 10.383446], [9.79527, 3.307031, 7.017516], [8.807051, 4.956283, 8.50129], [9.798949, 3.308142, 10.40508], [0.985343, 4.959261, 7.012211], [11.741682, 6.612752, 8.485282], [0.994419, 4.964661, 10.368506], [3.925196, 3.30642, 7.0], [2.943611, 4.958147, 8.483588], [3.916963, 3.2917, 10.380441], [6.867777, 1.651277, 7.015028], [5.867106, 3.301808, 8.485423], [6.854601, 1.654765, 10.391212], [9.798791, 0.000956, 7.024944], [8.811605, 1.655682, 8.501214], [9.804467, 13.221808, 10.398182], [0.970851, 1.653183, 7.010859], [11.740902, 3.307362, 8.490549], [0.985881, 1.660607, 10.387817], [3.927126, 0.000912, 7.002071], [2.92589, 1.656588, 8.470677], [3.908318, 13.219275, 10.353575], [6.869094, 11.570067, 7.01396], [5.877839, 13.219831, 8.488594], [6.857779, 11.569556, 10.398476], [0.967669, 11.569353, 7.008528], [11.747021, 13.221317, 8.498087], [0.985638, 11.565427, 10.396527], [0.306684, 0.385171, 13.983338], [2.271954, 2.152588, 14.364728], [2.270111, 2.59161, 16.922864], [0.307774, 4.347106, 16.567366], [0.291695, 4.78039, 14.029594], [2.252028, 6.557771, 14.366323], [2.262993, 6.999299, 16.924659], [0.310775, 8.764101, 16.546372], [0.296365, 9.2258, 14.01089], [2.281519, 10.969856, 14.364032], [2.269667, 11.410567, 16.923103], [0.317119, 13.166224, 16.526248], [4.240712, 0.389183, 14.042266], [6.187418, 2.176665, 14.381967], [6.18815, 2.598042, 16.929514], [4.225805, 4.352479, 16.538924], [4.226003, 4.808222, 13.998896], [6.194836, 6.559343, 14.36392], [6.189311, 7.001361, 16.923474], [4.225476, 8.750806, 16.561525], [4.230664, 9.180753, 14.017562], [6.182022, 10.955357, 14.373159], [6.186363, 11.408761, 16.930156], [4.231626, 13.169878, 16.581404], [8.134824, 0.388663, 13.996589], [10.098977, 2.138585, 14.376526], [10.100525, 2.591886, 16.932982], [8.153273, 4.350425, 16.536322], [8.162504, 4.799251, 13.997851], [10.109103, 6.569855, 14.395645], [10.102615, 7.005248, 16.939861], [8.143702, 8.759535, 16.535539], [8.155029, 9.206586, 13.997091], [10.09426, 10.993995, 14.38492], [10.101729, 11.4213, 16.934243], [8.133688, 13.167523, 16.536693]]}}, "notes_on_the_results": {"warnings": ["One barrier is too near zero for this method to settle the type of alignment."]}, "run_times": ["r²SCAN+rVV10 relaxation of a free sheet in VASP, on 10×10 k-points (3 atoms): 247 s on 16 vCPUs (Intel Xeon).", "r²SCAN and HSE06 bands of a free sheet in VASP, on 18×18 k-points (3 atoms): 421 s on 16 vCPUs (AMD EPYC).", "r²SCAN bands of a free sheet with spin–orbit coupling in VASP, on 36×36 k-points, 2 runs (3 to 4 atoms): 406 to 2,094 s each on 16 vCPUs (AMD EPYC, Intel Xeon).", "r²SCAN+rVV10 relaxation of a free sheet in VASP, on 8×8 k-points (4 atoms): 1,563 s on 16 vCPUs (AMD EPYC).", "r²SCAN and HSE06 bands of a free sheet in VASP, on 12×12 k-points (4 atoms): 526 s on 16 vCPUs (AMD EPYC).", "r²SCAN+rVV10 search for the stack's spacing in VASP, on 2×2 k-points (84 atoms): 5,157 s on 60 vCPUs (AMD EPYC).", "r²SCAN+rVV10 relaxation of the stack in VASP, on 2×2 k-points, 2 runs (84 atoms): 1,939 to 7,310 s each on 60 vCPUs (AMD EPYC).", "r²SCAN+rVV10 energy and dipole of the stack in VASP, on 2×2 k-points (84 atoms): 2,211 s on 60 vCPUs (AMD EPYC).", "r²SCAN+rVV10 energy and dipole of the stack's lower sheet in VASP, on 2×2 k-points (48 atoms): 462 s on 60 vCPUs (Intel Xeon).", "r²SCAN+rVV10 energy and dipole of the stack's upper sheet in VASP, on 2×2 k-points (36 atoms): 725 s on 60 vCPUs (AMD EPYC)."]}